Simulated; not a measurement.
{"formula": "K3GdI6", "space_group": "C2", "property": "magnetic ordering temperature, exchange couplings and magnons", "method": {"name": "r²SCAN+rVV10 fit to collinear orders' energies, with a classical Monte Carlo", "program": "The DFT code and UppASD 6.0.2", "known_error": "Our tests had too few crystals with such spins to give its error."}, "notes": ["These values belong to the calculated collinear order, which may well not be the real one, and another order would have others.", "The couplings are from the energies of collinear orders, with the relaxed crystal held. 12 runs were made, in cells of up to 40 atoms. The k-meshes have 9 to 12 points.", "The values leave out spin–orbit coupling.", "The remaining notes are on the crystal's structure and ground state.", "The gap of a halide in r²SCAN+rVV10 is typically 25 to 35% too narrow, by our tests.", "With spin–orbit coupling a gap in r²SCAN+rVV10 is usually too narrow, so it needn't be nearer the real one than the gap without.", "r²SCAN+rVV10 can choose the wrong magnetic order, or give one to a crystal that really has none."], "caution": "Some of these results are doubtful; see the notes after them.", "structure": {"cell": {"a": 8.472, "b": 14.386, "c": 8.153, "beta": 111.08}, "sites": [["K", "2a", 0, 0, 0], ["K", "2a", 0, 0.329, 0], ["K", "2b", 0, 0.8458, 0.5], ["Gd", "2a", 0, 0.6628, 0], ["I", "4c", 0.2109, 0.6625, 0.7628], ["I", "4c", 0.2326, 0.8122, 0.2353], ["I", "4c", 0.2315, 0.5147, 0.2396]], "relaxed_in": "r²SCAN+rVV10", "starting_structure": "a calculated one, made by putting other elements into a structure from the Materials Project or the Crystallography Open Database and relaxing it with the learned potential PET-OMat"}, "values": {"curie_temperature_K": null}, "ground_state": {"method": "r²SCAN+rVV10", "program": "dft", "energy_above_hull_meV_per_atom": 40, "magnetic_order": "ferromagnetic", "kind_of_order_is_decided_in_this_method": false}, "notes_on_the_results": {"notes": ["The fit is too poor for any of the figures below to be given as a value. Such a misfit comes from couplings of more than two spins, from orbitals that are filled differently in different orders, or from longer couplings than could be fitted.", "They are fitted to E = −Σ J e·e over pairs of unit vectors, so a positive J favours parallel spins. There are 3 couplings, out to 8.5 Å, which take in those of longer bonds. Of the couplings, 1 is too small to tell from none, and taken as none. The fit misses the energies by 0.00 meV per spin, where those energies span 0.02 meV per spin. The spins are Gd 7.0 μB, by the orders' net moments.", "No coupling reaches 0.01 meV, so its spins are as good as free, and there are no values.", "The remaining notes are on the crystal's structure and ground state.", "The magnetic order is undecided, since the lowest states are too close to rank with confidence. The spins lie 8.2 Å or more apart and hardly couple, so they would be paramagnetic at all but the lowest temperatures."]}, "run_times": {"this_property": ["r²SCAN+rVV10 single point, 12 runs (spin-polarised): from 13 s to 48 s (both of those: 20 atoms, 12 k-points) on 16 vCPUs (Intel Xeon), summing to 5.2 min."]}}